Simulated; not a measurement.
{"formula": "Ce(AsO4)F", "space_group": "Pnma", "property": "Seebeck coefficient against doping and temperature", "of": {"carriers": "holes"}, "method": {"name": "Boltzmann equation at a constant relaxation time, on r²SCAN's bands with spin–orbit coupling", "program": "The DFT code and BoltzTraP2 26.3.1", "known_error": "In our only tests with gaps over 1 eV in r²SCAN, on three oxides and TiCoSb, whose gaps reach 2.2 eV, it fell short of all 14 measured coefficients, typically by a third. Our checks add no k-points between the lines that a note describes, so a value can occasionally be off by several times what they show, above all where many bands cross near an edge, as in a supercell."}, "notes": ["Each mass is that of one parabolic band with as many holes and the same conductivity or Seebeck coefficient.", "The values without an axis are for grains of all orientations side by side.", "While one sign of carrier conducts, the coefficient depends on how the relaxation time changes with energy, and not on its length. The second set of values has scattering in proportion to the density of states, which in doped crystals missed measurements by more, nearly always falling short, and sometimes had the wrong sign.", "Doping only moves the Fermi level in the static crystal's bands, which is crude at 10²¹ per cm³. Phonon drag and polarons are left out, and whether the crystal can be so doped or so heated isn't calculated.", "The remaining notes are on the crystal's structure and ground state.", "The gap in r²SCAN is typically 20 to 30% too narrow, by our tests."], "caution": "Some of these results are doubtful; see the notes after them.", "structure": {"cell": {"a": 8.727, "b": 7.115, "c": 6.642}, "sites": [["Ce", "4c", 0.0462, 0.25, 0.1487], ["As", "4c", 0.3975, 0.25, 0.8238], ["O", "4c", 0.0213, 0.25, 0.4843], ["O", "4c", 0.2154, 0.25, 0.8995], ["O", "8d", 0.0703, 0.5679, 0.1639], ["F", "4c", 0.2923, 0.25, 0.2984]], "relaxed_in": "r²SCAN", "starting_structure": "a measured one from the Crystallography Open Database"}, "values": {"net_doping_per_cm3": [1e+18, 1e+19, 1e+20, 1e+21], "seebeck_coefficient_microvolt_per_K": {"300 K": [636, 438, 246, 92], "600 K": [745, 547, 351, 170], "900 K": [813, 616, 418, 228]}, "seebeck_coefficient_with_scattering_by_density_of_states_microvolt_per_K": {"300 K": [576, 379, 187, 26], "600 K": [674, 475, 278, 92], "900 K": [740, 542, 344, 152]}, "seebeck_coefficient_by_axis_microvolt_per_K": {"a": {"300 K": [632, 434, 242, 83], "600 K": [736, 537, 341, 158], "900 K": [798, 601, 403, 212]}, "b": {"300 K": [640, 442, 250, 102], "600 K": [757, 559, 363, 184], "900 K": [835, 637, 440, 252]}, "c": {"300 K": [640, 442, 249, 96], "600 K": [750, 552, 356, 174], "900 K": [815, 617, 419, 228]}}, "conductivity_over_relaxation_time_1e18_per_ohm_m_s": {"300 K": [0.0084, 0.084, 0.81, 6.2], "600 K": [0.005, 0.049, 0.48, 3.9], "900 K": [0.003, 0.03, 0.29, 2.6]}, "conductivity_over_relaxation_time_by_axis_1e18_per_ohm_m_s": {"a": {"300 K": [0.012, 0.12, 1.2, 8.6], "600 K": [0.0069, 0.068, 0.67, 5.3], "900 K": [0.0039, 0.039, 0.38, 3.3]}, "b": {"300 K": [0.0062, 0.062, 0.61, 4.9], "600 K": [0.0039, 0.039, 0.38, 3.2], "900 K": [0.0026, 0.025, 0.25, 2.3]}, "c": {"300 K": [0.0066, 0.066, 0.65, 5.1], "600 K": [0.0041, 0.041, 0.4, 3.3], "900 K": [0.0025, 0.025, 0.25, 2.2]}}, "undoped_seebeck_coefficient_microvolt_per_K": {"900 K": 967}, "undoped_seebeck_coefficient_with_scattering_by_density_of_states_microvolt_per_K": {"900 K": 962}, "undoped_seebeck_coefficient_by_axis_microvolt_per_K": {"a": {"900 K": 910}, "b": {"900 K": 1024}, "c": {"900 K": 1000}}, "undoped_conductivity_over_relaxation_time_1e18_per_ohm_m_s": {"900 K": 0.00021}, "undoped_conductivity_over_relaxation_time_by_axis_1e18_per_ohm_m_s": {"a": {"900 K": 0.00029}, "b": {"900 K": 0.00018}, "c": {"900 K": 0.00018}}, "undoped_carriers_of_each_sign_per_cm3": {"900 K": 6.9e+16}, "fermi_level_below_the_valence_band_top_eV": {"300 K": [-0.13, -0.07, 0.0, 0.09], "600 K": [-0.33, -0.21, -0.09, 0.04], "900 K": [-0.57, -0.39, -0.21, -0.03]}, "conductivity_mass_in_electron_masses": {"300 K": [3.4, 3.4, 3.5, 4.5], "600 K": [5.7, 5.7, 5.8, 7.2], "900 K": [9.4, 9.5, 9.6, 11]}, "seebeck_mass_in_electron_masses": {"300 K": [3.0, 3.0, 3.0, 3.3], "600 K": [3.5, 3.5, 3.5, 3.7], "900 K": [4.0, 4.0, 4.0, 4.1]}, "highest_power_factor_over_relaxation_time_1e10_W_per_m_K2_s": {"300 K": 6.1, "600 K": 11, "900 K": 14}, "doping_at_that_power_factor_per_cm3": {"300 K": 4e+20, "600 K": 9e+20, "900 K": 1e+21}, "seebeck_coefficient_at_that_power_factor_microvolt_per_K": {"300 K": 149, "600 K": 175, "900 K": 228}, "gap_of_these_bands_eV": 1.74}, "ground_state": {"method": "r²SCAN", "program": "dft", "energy_above_hull_meV_per_atom": 0, "magnetic_order": "none"}, "notes_on_the_results": {"notes": ["Those differ slightly, which adds to the error of any difference between the runs, and can by itself fail a check.", "The bands have a gap of 1.74 eV, against a gap of 1.85 eV without spin–orbit coupling. r²SCAN puts empty f bands too low and filled ones too high, so these results would be unreliable if the narrow f bands of Ce lay near a band edge, which this calculation doesn't tell.", "Within 0.3 eV of their top, the valence bands have maxima at Γ (one valley), at the zone-boundary point k = (0.5, 0, 0.5) (one valley, 0.14 eV lower), at the zone-boundary point k = (0.5, 0.5, 0) (one valley, shared by 2 bands, 0.19 eV lower), at the zone-boundary point k = (0, 0, 0.5) (one valley, 0.22 eV lower) and further off at other points. Here k is in the reciprocal axes of the conventional cell. Valleys with a barrier of under 15 meV between them count as one. Where two bands cross, the interpolation can make the crossing look like a valley.", "The sums count the calculated bands' states within 1.2 eV of the band edges, with BoltzTraP2's limit on the Fermi function's argument (fd._FD_XMAX) set to 60. For the second set, our script finds the mean squared velocity at each energy in bins of 0.005 meV, on up to eight randomly shifted k-meshes.", "BoltzTraP2 interpolated the bands from 161 k-points that symmetry leaves distinct, and misses further points near the edges by about 1 meV. The crystal's lattice planes lie up to 8.7 Å apart, so each k-point near a band edge was put on a line of 12 across the zone, at right angles to those planes. As a check, the sums were repeated with lines of half as many, and with a Fourier series that is smoother from one line to the next, each time with other random shifts. That changes the given tables of Seebeck coefficients and conductivities by 3% or less, with a coefficient's size taken as at least 86 μV/K and at most 500.", "The undoped values hang on the gap, and the coefficient above all on the assumption that electrons and holes have the same relaxation time. At 900 K they hold only for a perfect crystal, since a real one's defects can outnumber so few carriers. At 300 and 600 K so few carriers cross the gap that they aren't given.", "The highest power factor is sought among the dopings of 10¹⁷ to 10²¹ per cm³ that give the coefficient the carriers' own sign, and leave the Fermi level within 0.5 eV of the gap. At 900 K it is still rising at one of those limits."]}, "run_times": {"this_property": ["r²SCAN+SOC single point with band energies, 2 runs (28 atoms, 24 k-points): 33 s (bands at 26 k-points) and 47 s (bands at 33 k-points) on 16 vCPUs.", "r²SCAN+SOC single point with band energies (28 atoms, 24 k-points, bands at 128 k-points): 33 min on 16 vCPUs (Intel Xeon).", "BoltzTraP2, band interpolation and Boltzmann transport, 3 runs (28 atoms, 49 bands): from 29 s (161 irreducible k-points) to 50 s (88 irreducible k-points) on 4 vCPUs (AMD EPYC), summing to 1.9 min.", "BoltzTraP2, band interpolation and search for valleys (28 atoms, 49 bands, 39 irreducible k-points): 2 s on 4 vCPUs (AMD EPYC).", "Together these used 9.4 vCPU-hours."]}}